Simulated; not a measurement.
{"formula": "Sr2In7Ge", "space_group": "P-4m2", "property": "optical response and colour of a metal", "method": {"name": "r²SCAN", "program": "dft", "known_error": "In our tests on 21 metals, its reflectance near 633 nm missed the measured one by 4 percentage points in the median, but by 19 to 28 in copper, TiN and AuAl₂, and in an earlier test by 38 in VN."}, "notes": ["The spectrum is that of independent particles, without local fields or spin–orbit coupling. The free electrons' damping isn't calculated, but taken as 0.1 eV. The transitions between bands are smeared by 0.1 eV, and their lifetimes, which would smooth peaks and dips, are left out.", "A reflectance is a flat surface's at normal incidence, and the colour is that of its mirror reflection in daylight. They and ε are means over polarisations. The film is free-standing and has that mean ε, and the sunlight is AM1.5G. The sphere is far smaller than the wavelength, and a value for a range is a mean over photon energy. The dip is the lowest clear local minimum from 390 to 750 nm, and its place is only rough.", "The lowest plasmon is taken as the first energy at which ε₁ rises through zero with an ε₂ under 2, or under 5 if that zero is sharp. The strongest peak of energy loss can lie far higher. Over 8 eV ε₁ often grazes zero, so the plasmon can be many eV wide, and another zero could have counted. Its energy hasn't been tested against measurement."], "structure": {"cell": {"a": 4.944, "c": 11.727}, "sites": [["Sr", "2g", 0, 0.5, 0.261], ["In", "1a", 0, 0, 0], ["In", "1b", 0.5, 0.5, 0], ["In", "1c", 0.5, 0.5, 0.5], ["In", "2g", 0, 0.5, 0.6244], ["In", "2g", 0, 0.5, 0.8624], ["Ge", "1d", 0, 0, 0.5]], "relaxed_in": "r²SCAN", "starting_structure": "a guess, made by putting other elements into a known structure and scaling its cell"}, "values": {"unscreened_plasma_energy_of_free_electrons_eV": 4.18, "least_unscreened_plasma_energy_over_polarisations_eV": 1.54, "polarisation_of_plasmon_and_onset": "across c", "lowest_plasmon_eV": 11.04, "interband_onset_eV": null, "reflectance_percent": {"450 nm": 67, "550 nm": 57, "633 nm": 57, "650 nm": 57}, "permittivity_at_633_nm": {"ε1": -0.06, "ε2": 24}, "dip_in_reflectance": {"wavelength_nm": 580, "reflectance_percent": 55}, "interband_ε2": {"0.5 eV": 42, "0.75 eV": 35, "1 eV": 30, "1.25 eV": 20, "1.5 eV": 28, "2 eV": 23, "3 eV": 16, "5 eV": 3.6}, "plasmonic_quality_−ε1/ε2_at_633_nm": 0.0, "colour_CIELAB": {"L*": 80, "a*": 2, "b*": -8, "C*": 8}, "sunlight_absorbed_by_an_opaque_piece_percent": 37, "daylight_through_a_10_nm_film_percent": 17, "width_of_hyperbolic_range_eV": 0.0, "absorption_of_a_small_sphere_in_water_um2_per_um3": {"400 to 700 nm": 11, "700 to 1350 nm": 4.3}, "mean_interband_ε2_from_800_to_2500_nm": 30}, "ground_state": {"method": "r²SCAN", "program": "dft", "energy_above_hull_meV_per_atom": 48, "magnetic_order": "none"}, "notes_on_the_results": {"notes": ["The free electrons' plasma energy is 4.18 eV (5.0 across c and 1.5 along c). The plasmon is given for light polarised across c, where the crystal conducts best. That polarisation's ε₁ first rises through zero at 2.19 eV, but with an ε₂ of 21 that is too damped to count as a plasmon. The lowest zero that is sharp, or has little loss, is the plasmon at 11.04 eV.", "Up to 8 eV, the mean ε₂ of the transitions between bands has a local peak of 28 at 1.6 eV. For light polarised across c, the ε₂ of the transitions between bands is already over 1 at 0.3 eV, the lowest energy that is looked at, so no onset is given. A clear window, in which it stays under 1 just above the plasmon, is looked for only where the plasmon lies under 5 eV.", "At 633 nm, by axis, ε is −2.9 + 20i across c and 5.5 + 31i along c. Depending on the polarisation, it reflects 56% across c and 58% along c, a contrast of 2 points.", "The absorption of a small sphere of it in water has no strong, clear peak between 0.5 and 5 eV, but rises to 121 μm² per μm³ by 5 eV. The sphere's plasmon needs ε₁ near −3.5 and a small ε₂.", "From 0.3 eV, the lowest energy that is looked at, to 2.18 eV, ε₁ is negative for one polarisation and positive for another, and that is the widest of several such stretches. But to count as hyperbolic it has to be larger in size than ε₂ in both, and no such range is 0.05 eV wide. Within that stretch it comes nearest at 1.16 eV, where ε is −23 + 26i across c and 29 + 14i along c."]}, "run_times": {"this_property": ["r²SCAN single point with independent-particle optics (10 atoms, 200 k-points, 152 bands, k·p interpolation between the k-points): 2.1 min on 4 vCPUs (AMD EPYC)."]}}